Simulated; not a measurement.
{"formula": "Cs4RuO5", "space_group": "C2", "property": "refractive index and optical absorption", "method": {"name": "r²SCAN by independent particles, moved to HSE06's gap, without excitons, local fields, phonons or spin–orbit coupling", "program": "dft", "known_error": "We have no test on magnets, and in our tests on 54 other crystals with direct gaps over 1.2 eV, it missed the refractive index measured below the gap by 3% on average."}, "notes": ["In a magnet one shift for all transitions is crude, and those within an ion's own shell, which colour many such crystals, are missing.", "The onsets share the error of HSE06's gap. In our one test on a magnet of a 4d or 5d metal HSE06's gap was about 2 eV wider than the measured one, and in 44 magnetic insulators of 3d metals it missed by 0.7 eV on average.", "The remaining notes are on the crystal's structure and ground state.", "r²SCAN can choose the wrong magnetic order, or give one to a crystal that really has none."], "caution": "The crystal's structure or ground state is in some doubt; see the notes after the results.", "values": {"refractive_index_at_long_wavelengths": 1.93, "electronic_permittivity": 3.74, "refractive_index_at_589_nm": 2.02, "refractive_index_at_589_nm_by_polarisation": {"at 3° from b": 1.95, "at 58° from a": 1.97, "at 19° from c": 2.15}, "birefringence_at_long_wavelengths": 0.138, "birefringence_at_589_nm": 0.196, "abbe_number": null, "onset_of_direct_absorption_at_1_per_μm_eV": 2.66, "onset_above_band_gap_eV": 0.08, "onset_of_direct_absorption_at_10_per_μm_eV": 3.5, "direct_absorption_at_589_nm_per_μm": 0, "efficiency_of_an_ideal_solar_cell_0.5_μm_thick_by_direct_absorption_percent": 6.1}, "structure": {"cell": {"a": 11.807, "b": 6.276, "c": 8.13, "beta": 128.82}, "sites": [["Cs", "4c", 0.1167, 0, 0.8318], ["Cs", "4c", 0.1939, 0.5409, 0.5923], ["Ru", "2a", 0, 0.5038, 0], ["O", "2a", 0, 0.2175, 0], ["O", "4c", 0.0702, 0.5021, 0.8361], ["O", "4c", 0.1624, 0.6446, 0.2121]], "relaxed_in": "r²SCAN", "starting_structure": "a calculated one from the Alexandria database"}, "ground_state": {"method": "r²SCAN", "program": "dft", "energy_above_hull_meV_per_atom": 0, "magnetic_order": "antiferromagnetic"}, "notes_on_the_results": {"notes": ["Every transition is moved up by 1.27 eV, which makes the least direct gap 2.63 eV, as in HSE06. The band gap in HSE06 is 2.58 eV, and without phonons nothing is absorbed between the two.", "The transition across r²SCAN's least direct gap is forbidden or nearly so: its Kane energy 2|p|²/m is under 0.01 eV. No transition at that point up to 3.0 eV higher has a mean Kane energy of 1 eV.", "Some polarisation reaches 1 per μm at 2.65 eV, and each has done so by 3.08 eV. But they don't all reach it at once until 3.42 eV.", "Up to 10 eV, the mean ε₂, smoothed by 0.1 eV, has 5 peaks, of which the lowest in energy and the most prominent are 0.44 at 2.7 eV, 5.6 at 3.8 eV, 5.0 at 6.4 eV and 3.2 at 8.8 eV.", "The mean index rises by 0.1174 from 656 to 486 nm, for an Abbe number of 8.7, which doesn't count, since the crystal absorbs at or near those wavelengths.", "The mean indices, the absorption, its onsets and the efficiency are from n and k averaged over the three principal polarisations, whose permittivities are the eigenvalues of the complex tensor. The electronic permittivity is the mean of those eigenvalues in the static limit, and so needn't be the mean index squared.", "Sunlight (AM1.5G) offers 5.2 mA/cm² above the band gap of 2.58 eV, of which a film 500 nm thick on a mirror, with no reflection at its front, absorbs 2.9 by direct transitions. With only the radiative loss of a perfect absorber with that gap, a film's efficiency would be 6.1%.", "The remaining notes are on the crystal's structure and ground state.", "The crystal's relaxation began in space group I4 with 10 atoms in the primitive cell, and didn't keep that symmetry.", "Learned potentials relaxed some other structures of this formula and put them higher, and DFT didn't calculate them, so one may still be lower.", "Without a U, the gap in r²SCAN of a compound with moments on an open d shell can be several times too narrow.", "The ground state leaves out spin–orbit coupling, which is strong on Ru, and can change or remove the moments, and with them the order and any gap."]}, "run_times": {"this_property": ["HSE06 single point with band energies (20 atoms, 18 k-points, bands at 8 k-points, spin-polarised): 2.4 min on 16 vCPUs (Intel Xeon).", "PBEsol+U single point (20 atoms, 6 k-points, spin-polarised): 16 s on 4 vCPUs (Intel Xeon).", "PBEsol+U single point (20 atoms, 6 k-points, spin-polarised): 6 s on 16 vCPUs (Intel Xeon).", "PBEsol+U search for the lowest filling of the orbitals (20 atoms, 6 k-points, spin-polarised, light settings): 16 s on 4 vCPUs (Intel Xeon).", "HSE06 single point with band energies (20 atoms, 18 k-points, bands at 8 k-points, spin-polarised): 21 min on 16 vCPUs (Intel Xeon).", "r²SCAN single point with independent-particle optics (20 atoms, 96 k-points, 97 empty bands, k·p interpolation between the k-points, spin-polarised): 64 min on 16 vCPUs (Intel Xeon).", "r²SCAN single point with independent-particle optics (20 atoms, 96 k-points, 1 k-point for the optics, 40 empty bands, spin-polarised): 7.9 min on 4 vCPUs (Intel Xeon).", "Together these used 24 vCPU-hours."]}}